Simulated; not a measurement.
{"formula": "Te2O3F2", "space_group": "P-1", "property": "point defect", "of": {"defect": "S on F's site", "site": ["F", "2i", 0.1762, 0.4606, 0.708]}, "method": {"name": "DD-RSH-CAM supercell at one k-point, with the atoms held where r²SCAN+rVV10 left them after a search in PBEsol, and corrected for its size", "program": "VASP 6.6.1, with our DFT code for the band gap and the permittivities, and pydefect 0.10.1 for the correction", "known_error": "Four deep acceptors' levels were 0.4 to 1.2 eV deeper than measured."}, "notes": ["Charges from +3 to −1 were calculated, in a supercell of 70 atoms whose images lie 9.9 Å apart. There, at one mean-value k-point, away from Γ, VASP relaxed 19 defect structures with PBEsol, and then, with r²SCAN+rVV10, the best at each charge that the defect held. A relaxation stops, often at its first step in the second functional, once it is predicted to gain under 4 meV more in the first or 8 meV in the second, and that gain is counted. One that runs out of steps may have up to 50 meV left. The size correction (after Kumagai and Oba) uses a static permittivity of 8 to 21 by axis. Of two sites it is on the one that is lowest at a charge of −1, by 0.53 eV in PBEsol. Its other charges were started only there, and on another site its levels may differ.", "The remaining notes are on the crystal's structure and ground state.", "The gap in r²SCAN+rVV10 is typically 20 to 30% too narrow, by our tests."], "caution": "Some of these results are doubtful; see the notes after them.", "structure": {"cell": {"a": 5.073, "b": 6.225, "c": 6.821, "alpha": 98.32, "beta": 110.6, "gamma": 92.58}, "sites": [["Te", "2i", 0.1189, 0.4026, 0.2151], ["Te", "2i", 0.364, 0.0279, 0.7552], ["O", "2i", 0.0104, 0.8726, 0.7044], ["O", "2i", 0.14, 0.6838, 0.0665], ["O", "2i", 0.3874, 0.1504, 0.0699], ["F", "2i", 0.1762, 0.4606, 0.708], ["F", "2i", 0.3897, 0.8019, 0.5224]], "relaxed_in": "r²SCAN+rVV10", "starting_structure": "a calculated one from the Materials Project"}, "values": {"host_band_gap_eV": 5.84, "stable_charges": [3, 1, 0, -1], "further_charges_may_be_stable": true, "transition_levels": [{"charges": "+3/+1", "above_valence_band_eV": 2.19, "below_conduction_band_eV": 3.64}, {"charges": "+1/0", "above_valence_band_eV": 2.52, "below_conduction_band_eV": 3.31}, {"charges": "0/-1", "above_valence_band_eV": 2.6, "below_conduction_band_eV": 3.24}]}, "ground_state": {"method": "r²SCAN+rVV10", "program": "our DFT code", "energy_above_hull_meV_per_atom": 0, "magnetic_order": "none"}, "notes_on_the_results": {"notes": ["VASP then ran DD-RSH-CAM on five of the defect's structures and on the perfect cell, with the atoms held. Those are the states that were stable in r²SCAN or might become so, and the hybrid hasn't tested any other charge. The valence-band top is the perfect cell's highest level, moved by r²SCAN's step from its k-point to the true top, and the gap of 5.8 eV is DD-RSH-CAM's by our DFT code. These values leave out spin–orbit coupling, which narrows the ground state's gap by 0.06 eV. DD-RSH-CAM's share of exact exchange falls from 100% at short range to 25% at long range, which is the inverse of the crystal's electronic permittivity, and is half way between at 0.4 Å.", "As the Fermi level rises through the gap, the defect's charge goes from +3 to +1, then 0, then −1. (+3/+1) lies 2.19 eV above the valence-band top and 3.64 eV below the conduction-band bottom. It takes more than one electron at once (negative U), and there the charge +2 lies 0.81 eV higher. (+1/0) lies 2.52 eV above the valence-band top and 3.31 eV below the conduction-band bottom. (0/−1) lies 2.60 eV above the valence-band top and 3.24 eV below the conduction-band bottom.", "Counting from the valence-band top, the study from r²SCAN+rVV10's energies, in HSE06's gap of 4.7 eV, has (+3/+1) at 1.38 eV; (+1/0) at 1.57 eV; (0/−1) at 1.79 eV. That puts (+3/+1) 3.28 eV, (+1/0) 3.09 eV and (0/−1) 2.87 eV below HSE06's conduction-band bottom.", "At a charge of −1, it has 2 Te at 2.30 to 2.74 Å, where F had 2 Te at 1.94 to 2.92 Å, and lies 0.5 Å off the site. At a charge of 0, with one unpaired electron and 61% of the atoms' spin on one S, it has 2 Te at 2.41 to 2.81 Å, 1 O at 2.93 Å and 1 F at 2.93 Å, where F had 2 Te at 1.94 to 2.92 Å, 1 F at 2.97 Å and 1 O at 3.03 Å, and lies 0.4 Å off the site. At a charge of +1, it has 2 Te at 2.37 to 2.59 Å, where F had 1 Te at 1.94 Å, and lies 0.5 Å off the site, and one F atom has moved 0.8 Å towards the defect's site. At a charge of +3, it has 1 O at 1.49 Å and 1 F at 1.61 Å, where F had 1 Te at 1.94 Å (of which 1 Te is now 3.44 Å away), and lies 2.0 Å off the site, and one Te atom has moved 1.1 Å away from the defect's site.", "At a charge of +3, DD-RSH-CAM leaves a force of 2.1 eV/Å, net of any in the perfect cell, on an atom, so that state might gain up to some tenths of an eV by relaxing.", "No charge more positive than +3 was calculated, though it may reach one, so a level may be missing. At a charge of +3 it has moved so far that it is really an interstitial beside a vacancy. Only the nearest neighbours are listed, so longer bonds may be left out.", "The charge 0 is stable by only 0.04 eV, which is within this method's error, so it may not be stable at all. In our tests on nine oxides of Zn, Cd or main-group metals, DD-RSH-CAM's gap was always wider than the measured one, by 0.7 eV on average. So this gap may be too wide, and levels may lie nearer one edge or both than is given."]}, "run_times": {"this_property": ["Our DFT code, r²SCAN DFPT permittivity and Born charges with their ground state (14 atoms, 48 k-points, further k-points of its own for the field's response): 13 s on 16 vCPUs (AMD EPYC).", "Our DFT code, RPA@r²SCAN dielectric matrix at one q-point with its ground state (14 atoms, 4 k-points, 828 empty bands, 150 eV screening cutoff): 24 s on 16 vCPUs (AMD EPYC).", "Our DFT code, DD-RSH-CAM single point (14 atoms, 36 k-points): 62 s on 16 vCPUs (AMD EPYC).", "Our DFT code, DD-RSH-CAM's screened stand-in single point with band energies (14 atoms, 36 k-points, bands at 6 k-points): 98 s on 16 vCPUs (AMD EPYC).", "Our DFT code, r²SCAN single point (14 atoms, 48 k-points): 10 s on 4 vCPUs (AMD EPYC).", "Our DFT code, r²SCAN single point (14 atoms, 210 k-points): 9 s on 16 vCPUs (AMD EPYC).", "Our DFT code, r²SCAN single point with band energies, 2 runs (14 atoms): 8 s (112 k-points, bands at 4 k-points) and 11 s (48 k-points, bands at 179 k-points) on 16 vCPUs (AMD EPYC).", "Our DFT code, r²SCAN single point with band energies, 2 runs (14 atoms, 48 k-points): 11 s (bands at 15 k-points) and 12 s (bands at 38 k-points) on 4 vCPUs (AMD EPYC).", "Our DFT code, HSE06 single point with band energies (14 atoms, 36 k-points, bands at 6 k-points): 83 s on 16 vCPUs (AMD EPYC).", "Our DFT code, r²SCAN DFPT Γ-point phonons, permittivity and Born charges with their ground state (14 atoms, 48 k-points, further k-points of its own for the field's response): 34 s on 16 vCPUs (AMD EPYC).", "pydefect, finite-size charge corrections, 24 runs: 2 to 4 s each on 4 vCPUs, summing to 62 s.", "Its runs, timed or not, include those on the perfect crystal, and the semilocal search for the defect's structures."]}}